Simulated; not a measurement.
{"formula": "TiAl3", "space_group": "Pm-3m", "property": "dilute substitutional solute", "of": {"solute": "Ni"}, "method": {"name": "r²SCAN supercell, relaxed in a fixed cell and corrected for its strain", "program": "dft", "known_error": "In pure non-magnetic metals, plain r²SCAN missed 22 measured heats of solution by 0.13 eV on average and up to 0.5, 32 changes of volume by 0.6 Å³ and up to 3.8, with transition metals' the worst, and 18 bindings with a vacancy by 0.07 eV and up to 0.2, and all three heats at saturation were 0.3 to 0.7 eV too high; no compound was checked."}, "notes": ["One atom of Ni took the place of one of Al or Ti in a supercell of 48 atoms that repeats every 9.7 Å, and the atoms were relaxed in the fixed cell. Each of two unlike sites was calculated."], "caution": "Some of these results are doubtful; see the notes after them.", "structure": {"cell": {"a": 3.956}, "sites": [["Ti", "1a", 0, 0, 0], ["Al", "3c", 0, 0.5, 0.5]], "relaxed_in": "r²SCAN", "starting_structure": "a calculated one from the Materials Cloud three-dimensional crystals database, as copied in the data set Massive Atomic Diversity"}, "values": {"replaces": "Al", "heat_of_solution_from_its_element_eV": -1.39, "chemical_potential_of_the_replaced_atom_for_that_heat_from_its_element_eV": -0.22, "heat_of_solution_at_saturation_eV": -0.12, "change_of_volume_Å3_per_solute_atom": -7.1}, "ground_state": {"method": "r²SCAN", "program": "dft", "energy_above_hull_meV_per_atom": 33, "magnetic_order": "none"}, "notes_on_the_results": {"notes": ["Its heat of solution on Al is −1.39 eV, counted from ferromagnetic fcc Ni (space group Fm-3m), so dissolving it gives off heat. That is for the growth of the host that favours the solute most, with a chemical potential, counted from the element at 0 K, of −0.22 eV for Al, in equilibrium with solid Ti₃Al₇ from Alexandria. The heat would be −0.70 eV on Ti, in the growth that favours each. So those differences needn't be site preferences. The Ni prefers the site of Al to that of Ti by 1.35 eV where the host is grown poorest in Al, and the site of Al to that of Ti by 0.47 eV where it is poorest in Ti. At saturation the heat on Al is −0.12 eV, with chemical potentials, counted from the elements at 0 K, of −1.27 eV for Ni and −0.22 eV for Al, in equilibrium with solid Ni₂Al₃ from the Materials Project and solid TiAl₂ from the Materials Project. With little or no cost even then, it may dissolve far beyond the dilute limit, or form a compound that isn't listed.", "With the Ni on Al, relaxing moves the nearest atoms: 4 Ti by 0.08 Å outwards; 8 Al by 0.12 Å inwards. The Ni stays on the site, and as nearest neighbours has 8 Al at 2.68 Å and 4 Ti at 2.88 Å. By the cell's stress and the host's bulk modulus, each atom of Ni would shrink the crystal by 7.1 Å³, or 46% of a mean atom's volume. For the fixed cell's strain, 0.02 eV has been taken off its energy there. The Ni has next to no moment.", "On Ti the Ni would change the volume by −3.3 Å³, ends 0.56 Å off the site, and has 8 Al at 2.42 to 2.78 Å.", "No site between the atoms was calculated. Each cell was relaxed again after the Ni had been pushed 0.3 Å off its place, so that no symmetry could hold it. That lowered the cell's energy by 0.03 eV for the lone Ni on Ti, and the results above are for that form. A lower form may still have been missed. Zero-point motion and the entropy of vibrations are left out.", "The remaining notes are on the crystal's structure and ground state.", "The crystal lies 33 meV per atom above another structure of this formula, in space group I4/mmm."]}, "run_times": {"this_property": ["Choice of a supercell: 3 s on 16 vCPUs (Intel Xeon).", "r²SCAN single point, 3 runs (4 atoms, 2,592 k-points): 10 to 18 s each on 4 vCPUs, summing to 45 s.", "r²SCAN single point, 6 runs (48 atoms): from 30 s (3×3×3 k-mesh, spin-polarised) to 2.8 min (6×6×6 k-mesh) on 16 vCPUs, summing to 7.3 min.", "r²SCAN relaxation in a fixed cell, 13 runs (48 atoms, 3×3×3 k-mesh): from 17 s (4 steps) to 1.9 min (spin-polarised, 6 steps) on 16 vCPUs (AMD EPYC), summing to 11 min.", "Together these used 4.9 vCPU-hours.", "Its runs, timed or not, include those on the perfect crystal, but not any shared ones behind its elements' energies and its competing phases."]}}